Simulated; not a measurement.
{"formula": "BaBiSbO6", "space_group": "P-31c", "property": "point defect", "of": {"defect": "W on Sb's site"}, "method": {"name": "HSE06 supercell at one k-point, with the atoms held where r²SCAN left them after a search in PBEsol, and corrected for its size", "program": "VASP 6.6.1, with our DFT code for the band gap and the permittivities, and pydefect 0.10.1 for the correction"}, "notes": ["Charges from +1 to −1 were calculated, in a supercell of 54 atoms whose images lie 9.5 Å apart. There, at one mean-value k-point, away from Γ, VASP relaxed ten defect structures with PBEsol, and then, with r²SCAN, the best at each charge that the defect held. A relaxation stops, often at its first step in the second functional, once it is predicted to gain under 4 meV more in the first or 8 meV in the second, and that gain is counted. One that runs out of steps may have up to 50 meV left. The size correction (after Kumagai and Oba) uses a static permittivity of 8.1 to 11.6 by axis.", "Where W has a partly filled d or f shell, its levels are less sure, since its structures and spins come from semilocal functionals, and a hybrid too can misplace such a shell.", "Each charge's spin was chosen at a k-point that splits degenerate levels, and in PBEsol unless another came close there, so a higher one may be the true one. Only the nearest neighbours are listed, so longer bonds may be left out.", "In such a compound of Bi, HSE06's gap may be too wide as well as too narrow, and the levels' depths err with it.", "Spin–orbit coupling is left out, though it is strong in the 5d shell of W, so any level or spin that involves that shell is less sure.", "The remaining notes are on the crystal's structure and ground state.", "The gap in r²SCAN is typically 20 to 30% too narrow, by our tests."], "caution": "Some of these results are doubtful; see the notes after them.", "values": {"host_band_gap_eV": 3.36, "stable_charges": null, "transition_levels": [{"charges": "+1/-1", "above_valence_band_eV": null, "below_conduction_band_eV": null}]}, "structure": {"cell": {"a": 5.469, "c": 11.574}, "sites": [["Ba", "2b", 0, 0, 0], ["Bi", "2c", "1/3", "2/3", 0.25], ["Sb", "2d", "2/3", "1/3", 0.25], ["O", "12i", 0.0149, 0.39, 0.6507]], "relaxed_in": "r²SCAN", "starting_structure": "a calculated one from the Alexandria database"}, "ground_state": {"method": "r²SCAN", "program": "our DFT code", "energy_above_hull_meV_per_atom": 3, "magnetic_order": "none"}, "notes_on_the_results": {"notes": ["VASP then ran HSE06 on two of the defect's structures and on the perfect cell, with the atoms held. Those are the states that were stable in r²SCAN or might become so, with any other spin that lay lowest in PBEsol but that neither of the two could hold, and the hybrid hasn't tested any other charge. The valence-band top is the perfect cell's highest level, moved by r²SCAN's step from its k-point to the true top, and the gap of 3.4 eV is HSE06's by our DFT code. These values leave out spin–orbit coupling, which widens the ground state's gap by 0.03 eV.", "The study in r²SCAN has these doubts. At a charge of −1, but for the move of the conduction-band bottom to HSE06's, electrons are bound hardly more deeply than in the perfect crystal, if at all, and may lie on the host. So that charge isn't counted. Whether a charge more negative than 0 is stable isn't known, since that turns on an energy that this method can't give. The hybrid ran only on its structures, so a level beside a charge of −1 isn't settled here either.", "As the Fermi level rises through the gap, the defect's charge seems to go from +1 to −1. (+1/−1) isn't settled: at a charge of 0, the search for a trapped electron found only one that has at most a quarter of its orbital on any one atom, and whose depth this method can't give. Such a carrier can still be a small polaron that one atom shares with its neighbours. By r²SCAN or r²SCAN+rVV10, with the self-interaction taken out, most that we examined had over two thirds of their orbital on seven atoms. Whatever that state's energy, the charges +1 and −1 cross 2.59 eV above the valence-band top and 0.77 eV below the conduction-band bottom, so the donor level is at least that deep. The charge of −1 may not be stable at all, since the state at a charge of 0 may lie lower.", "Counting from the valence-band top, the study from r²SCAN's energies, in the same gap, has (+1/−1) unsettled at 2.70 eV. Not all of that study's levels are settled.", "At a charge of +1, it has 6 O at 1.93 Å, where Sb had 6 O at 2.00 Å. At a charge of −1, it has 6 O at 1.83 to 2.03 Å, where Sb had 6 O at 2.00 Å."], "on_the_method": {"known_error": "Twenty donors' levels were 0.13 eV from measured ones on average, but the eight deeper than 0.1 eV were 0.3 off and the worst 1.2."}}, "run_times": {"this_property": ["Our DFT code, r²SCAN single point (18 atoms, 48 k-points): 9 s on 4 vCPUs (AMD EPYC).", "Our DFT code, HSE06 single point with band energies (18 atoms, 48 k-points, bands at 1 k-point): 61 s on 16 vCPUs (AMD EPYC).", "Our DFT code, r²SCAN single point with band energies (18 atoms, 75 k-points, bands at 4 k-points): 12 s on 4 vCPUs (AMD EPYC).", "Our DFT code, r²SCAN DFPT Γ-point phonons, permittivity and Born charges with their ground state (18 atoms, 75 k-points, further k-points of its own for the field's response): 55 s on 16 vCPUs (AMD EPYC).", "pydefect, finite-size charge corrections, 18 runs: 2 to 4 s each on 4 vCPUs, summing to 53 s.", "Its runs, timed or not, include those on the perfect crystal, and the semilocal search for the defect's structures."]}}